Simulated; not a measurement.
{"formula": "CsMo2O2(PO4)(P2O7)", "space_group": "P2_1", "property": "orbital make-up of the electronic states", "method": {"name": "r²SCAN+U (U = 2.7 eV on Mo), with Löwdin's projections of the states", "program": "our DFT code", "known_error": "In our tests on eleven compounds of Cr to Ni, VASP's U, which acts on other orbitals than our DFT code's, gave the d states 1 to 9 points more of the valence edge, in one made the lowest empty state another band's, and moved the d states' centre up by up to 0.4 eV and the anion's p down by up to 0.6 in the five where those were compared, while another choice of orbitals often changes a share by 10 to 60% of itself."}, "notes": ["Our DFT code projects the states on free atoms' orbitals, made orthogonal by Löwdin's method, and our own script averages over energy, so counts and shares are approximate.", "A shell's centre is the mean energy of the middle 80% of its filled states, over all its element's atoms, and its marks are the means around their 10% and 90% points. Its count includes its share of the bonds, so a formally empty shell has one too.", "What a shell has below the lowest energy that is counted, as in the 2s bands of N, O and F, is left out, so its count can be short.", "Energies are from the valence-band top, and states are counted down to −12 eV, or −17 for Cs 5p. A shell may have gaps between its marks, so its centre is a mean and needn't be a level. Weight in a distant band can pull a mark far out, and the centre too.", "The U lowers the filled states of the shell that it acts on and raises the empty ones, so these figures depend on its size.", "The shares of the highest filled and the lowest empty state are means over any states that are degenerate with them. Those within 0.3 eV can differ, since a flatter band nearby can outweigh that state.", "The rest of the states lies in shells that aren't named, such as most elements' outer s, or in no orbital, as between the atoms. Most metals' empty p shells aren't projected on, so their neighbours' counts and shares take in part of that weight.", "The empty d shell of Cs isn't projected on, so the other atoms' shares take in part of that weight.", "These states are calculated without spin–orbit coupling, which would split Cs 5p.", "The remaining notes are on the crystal's structure and ground state.", "The gap in r²SCAN+U may be too narrow, but a U on Mo or W can also open a gap in a crystal that is really a metal.", "r²SCAN+U can choose the wrong magnetic order, or give one to a crystal that really has none.", "A U can give moments to a compound with one d electron that really has none, as it does the metal SrVO₃, and VO₂, whose ions really pair."], "caution": "The crystal's structure or ground state is in some doubt; see the notes after the results.", "values": {"filled_shells": {"Cs 5p": {"electrons_per_atom": 6.0, "centre_eV": -6.89, "lower_mark_eV": -7.4, "upper_mark_eV": -5.5}, "Mo 4d": {"electrons_per_atom": 3.5, "centre_eV": -4.76, "lower_mark_eV": -7.8, "upper_mark_eV": -0.9}, "P 3p": {"electrons_per_atom": 1.1, "centre_eV": -6.5, "lower_mark_eV": -9.0, "upper_mark_eV": -3.4}, "O 2p": {"electrons_per_atom": 4.9, "centre_eV": -4.13, "lower_mark_eV": -7.8, "upper_mark_eV": -1.9}}, "shares_within_0.3_eV_of_the_valence_band_top_percent": {"O 2p": 49, "Mo 4d": 46, "P 3p": 2, "the rest": 3}, "shares_within_0.3_eV_of_the_conduction_band_bottom_percent": {"Mo 4d": 59, "O 2p": 34, "P 3p": 2, "the rest": 6}, "shares_of_the_highest_filled_state_percent": {"O 2p": 50, "Mo 4d": 46, "P 3p": 1, "the rest": 3}, "shares_of_the_lowest_empty_state_percent": {"Mo 4d": 60, "O 2p": 32, "P 3p": 2, "the rest": 6}}, "structure": {"cell": {"a": 6.411, "b": 19.713, "c": 9.888, "beta": 106.81}, "sites": [["Cs", "2a", 0.2178, -0.0001, 0.1301], ["Cs", "2a", 0.23, 0.1721, 0.5032], ["Mo", "2a", 0.0611, 0.7917, 0.8918], ["Mo", "2a", 0.1441, 0.502, 0.5733], ["Mo", "2a", 0.3575, 0.8307, 0.446], ["Mo", "2a", 0.44, 0.548, 0.1305], ["P", "2a", 0.0106, 0.0811, 0.7768], ["P", "2a", 0.0974, 0.3463, 0.4556], ["P", "2a", 0.2412, 0.7029, 0.209], ["P", "2a", 0.2615, 0.6345, 0.8077], ["P", "2a", 0.4016, 0.9902, 0.5313], ["P", "2a", 0.4838, 0.2569, 0.2007], ["O", "2a", 0.0288, 0.6611, 0.2161], ["O", "2a", 0.0442, 0.5618, 0.3763], ["O", "2a", 0.0504, 0.3099, 0.3142], ["O", "2a", 0.0583, 0.8182, 0.4662], ["O", "2a", 0.0662, 0.8716, 0.9463], ["O", "2a", 0.0778, 0.4234, 0.4354], ["O", "2a", 0.0913, 0.6837, 0.8252], ["O", "2a", 0.1243, 0.546, 0.1394], ["O", "2a", 0.1634, 0.7535, 0.0918], ["O", "2a", 0.1744, 0.0112, 0.4376], ["O", "2a", 0.1851, 0.597, 0.6666], ["O", "2a", 0.2081, 0.4578, 0.7232], ["O", "2a", 0.2451, 0.2636, 0.1167], ["O", "2a", 0.2499, 0.0734, 0.8605], ["O", "2a", 0.281, 0.8744, 0.2953], ["O", "2a", 0.3246, 0.7367, 0.3531], ["O", "2a", 0.3253, 0.3254, 0.5459], ["O", "2a", 0.3387, 0.5831, 0.9258], ["O", "2a", 0.3732, 0.7906, 0.8782], ["O", "2a", 0.4062, 0.6526, 0.1871], ["O", "2a", 0.4153, 0.9154, 0.5721], ["O", "2a", 0.4419, 0.4677, 0.0792], ["O", "2a", 0.4484, 0.5096, 0.5589], ["O", "2a", 0.4576, 0.0354, 0.6617], ["O", "2a", 0.4659, 0.7761, 0.6455], ["O", "2a", 0.4747, 0.6759, 0.8027]], "relaxed_in": "r²SCAN+U (U = 2.7 eV on Mo)", "starting_structure": "a calculated one from the Materials Project"}, "ground_state": {"method": "r²SCAN+U", "program": "our DFT code", "energy_above_hull_meV_per_atom": 0, "magnetic_order": "ferrimagnetic", "kind_of_order_is_decided_in_this_method": false}, "notes_on_the_results": {"notes": ["The highest energy at which Cs 5p holds most of the states is −6.86 eV, with no empty range between that and the next filled states.", "The remaining notes are on the crystal's structure and ground state.", "The magnetic order is undecided, since the lowest states are too close to rank with confidence. Its opposed Mo moments are equal, as in an antiferromagnet, and it counts as ferrimagnetic only because no symmetry relates their sites.", "The electrons with a U may settle in several states, and this is the lowest that a search found in this cell."]}, "run_times": {"this_property": ["Our DFT code, r²SCAN+U single point with density of states (76 atoms, 36 k-points, 162-point k-mesh for the density of states, spin-polarised): 52 min on 16 vCPUs (Intel Xeon)."]}}